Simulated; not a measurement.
{"formula": "Sc2Rh2In3", "space_group": "C2/m", "property": "plasma frequency and Fermi velocity", "method": {"name": "r²SCAN", "program": "The DFT code and BoltzTraP2 26.3.1", "known_error": "In our tests on 28 metals, its plasma frequencies missed the measured ones by 13% in the median and were mostly too high, most of all in the magnets Fe and FeSn, at 1.7 and 2.6 times the measured."}, "notes": ["BoltzTraP2 interpolated the bands from 3340 irreducible k-points. The sums over the Fermi surface are at 300 K, without spin–orbit coupling. The plasma frequency is Drude's, unscreened. All electrons are taken to have one mean free path λ, which isn't calculated. Correlations that make electrons heavier are left out."], "values": {"plasma_frequency_eV": 3.77, "rms_fermi_velocity_1e5_m_per_s": 4.79, "resistivity_times_mean_free_path_1e-16_ohm_m2": 17.9, "lowest_plasma_frequency_eV": 3.18, "highest_plasma_frequency_eV": 4.06, "resistivity_times_mean_free_path_along_best_axis_1e-16_ohm_m2": 15.0, "resistivity_times_mean_free_path_along_worst_axis_1e-16_ohm_m2": 24.1}, "structure": {"cell": {"a": 9.578, "b": 4.335, "c": 7.071, "beta": 109.21}, "sites": [["Sc", "4i", 0.3465, 0, 0.1959], ["Rh", "4i", 0.3522, 0, 0.8129], ["In", "2a", 0, 0, 0], ["In", "4i", 0.1324, 0, 0.4512]], "relaxed_in": "r²SCAN", "starting_structure": "a calculated one from the Alexandria database"}, "ground_state": {"method": "r²SCAN", "program": "dft", "energy_above_hull_meV_per_atom": 62, "magnetic_order": "none"}, "notes_on_the_results": {"notes": ["The plasma frequency is 4.06 eV along b, 4.02 at 8° from the normal to the ab plane and 3.18 at 8° from a, with a root mean square of 3.77. On their own k-mesh, these sums have 0.47 states per eV and atom at the Fermi level.", "The resistivity times λ is 15.0 × 10⁻¹⁶ Ω m² at 4° from the normal to the ab plane, 16.8 along b and 24.1 at 4° from a, with a harmonic mean of 17.9."]}, "run_times": {"this_property": ["r²SCAN single point with band energies, 8 runs (7 atoms, 384 k-points): from 11 s (bands at 164 k-points) to 27 s (bands at 1,670 k-points) on 16 vCPUs (AMD EPYC), summing to 2.3 min.", "BoltzTraP2, band interpolation and Boltzmann transport, 3 runs (7 atoms, 5 bands): from 4 s (164 irreducible k-points) to 7 s (1,171 irreducible k-points) on 4 vCPUs (Intel Xeon), summing to 15 s.", "BoltzTraP2, band interpolation and Boltzmann transport (7 atoms, 5 bands, 3,340 irreducible k-points): 23 s on 32 vCPUs (AMD EPYC).", "Together these used 50 vCPU-minutes."]}}